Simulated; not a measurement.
{"formula": "Cs2TiTeS2", "space_group": "Cmcm", "property": "refractive index and optical absorption", "method": {"name": "r²SCAN+rVV10 by independent particles, moved to HSE06's gap, without excitons, local fields, phonons or spin–orbit coupling", "program": "dft", "known_error": "In our tests on 54 crystals with direct gaps over 1.2 eV, it missed the refractive index measured below the gap by 3% on average, while Abbe numbers were about a quarter too high, and absorption near the edge was often only half the measured."}, "notes": ["If p, d or f levels of Te form a band edge, spin–orbit coupling mixes them, which can brighten a weak or forbidden transition, though not one that parity forbids, and can shrink the spread between polarisations.", "The onsets share the error of HSE06's gap. In our tests on 150 semiconductors to which it gave 1 to 4 eV, HSE06 missed the measured gap by 0.3 eV on average, and was up to about 1 eV too narrow in ionic ones.", "The remaining notes are on the crystal's structure and ground state.", "The gap in r²SCAN+rVV10 is typically 20 to 30% too narrow, by our tests."], "caution": "Some of these results are doubtful; see the notes after them.", "structure": {"cell": {"a": 12.417, "b": 9.73, "c": 6.61}, "sites": [["Cs", "8g", 0.1665, 0.1804, 0.25], ["Ti", "4c", 0, 0.5656, 0.25], ["Te", "4c", 0, 0.8337, 0.25], ["S", "8e", 0.3708, 0, 0]], "relaxed_in": "r²SCAN+rVV10", "starting_structure": "a calculated one, made by putting other elements into a structure from the Materials Project or the Crystallography Open Database and relaxing it with the learned potential PET-OMat"}, "values": {"refractive_index_at_long_wavelengths": 2.38, "electronic_permittivity": 5.65, "refractive_index_at_589_nm": 2.88, "refractive_index_at_589_nm_by_polarisation": {"along a": 2.41, "along b": 2.87, "along c": 3.29}, "birefringence_at_long_wavelengths": 0.272, "birefringence_at_589_nm": 0.882, "abbe_number": null, "onset_of_direct_absorption_at_1_per_μm_eV": 2.19, "onset_above_band_gap_eV": 0.37, "onset_of_direct_absorption_at_10_per_μm_eV": 2.26, "direct_absorption_at_589_nm_per_μm": 0.28, "efficiency_of_an_ideal_solar_cell_0.5_μm_thick_by_direct_absorption_percent": 16.7}, "ground_state": {"method": "r²SCAN+rVV10", "program": "dft", "energy_above_hull_meV_per_atom": 0, "magnetic_order": "none"}, "notes_on_the_results": {"notes": ["Every transition is moved up by 0.58 eV, which makes the least direct gap 1.83 eV, as in HSE06. That is also its band gap, to within 0.02 eV.", "The transition across r²SCAN+rVV10's least direct gap, at Γ, is forbidden or nearly so: its Kane energy 2|p|²/m is under 0.01 eV. The first transition at that point whose mean Kane energy is 1 eV or more lies 0.42 eV higher.", "Direct absorption that is under 1 per μm, but can still matter in a thick piece, begins at the least direct gap of 1.83 eV.", "Some polarisation reaches 1 per μm at 2.14 eV, and at 2.53 eV all of them do, a spread of 0.39 eV. By axis, it is first reached at 2.20 eV along a, 2.53 eV along b and 2.14 eV along c.", "Up to 9 eV, the mean ε₂, smoothed by 0.1 eV, has 7 peaks, of which the lowest in energy and the most prominent are 2.8 at 2.4 eV, 6.7 at 3.0 eV, 4.4 at 4.8 eV and 5.4 at 6.0 eV.", "Light of 589 nm lies above the direct gap, so the index there is the real part of a complex one, which we haven't tested and which can change fast with the wavelength. The mean index rises by 0.1983 from 656 to 486 nm, for an Abbe number of 9.5, which doesn't count, since the crystal absorbs at or near those wavelengths.", "Sunlight (AM1.5G) offers 19.3 mA/cm² above the band gap of 1.81 eV, of which a film 500 nm thick on a mirror, with no reflection at its front, absorbs 12.1. With only the radiative loss of a perfect absorber with that gap, a film's efficiency would be 16.7%."]}, "run_times": {"this_property": ["HSE06 single point with band energies (12 atoms, 36 k-points, bands at 6 k-points): 14 s on 16 vCPUs (AMD EPYC).", "r²SCAN+rVV10 single point with independent-particle optics (12 atoms, 48 k-points, 12-point k-mesh for the optics, 137 bands, k·p interpolation between the k-points): 53 s on 4 vCPUs (Intel Xeon).", "r²SCAN+rVV10 single point with independent-particle optics (12 atoms, 48 k-points, 1 k-point for the optics, 31 empty bands): 34 s on 4 vCPUs (Intel Xeon).", "Together these used 9.5 vCPU-minutes."]}}